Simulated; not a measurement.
{"formula": "Ni2P", "space_group": "P-62m", "property": "relaxed structure and ground state", "method": {"name": "vdW-DF3-opt2", "program": "VASP 6.6.1", "in_general": "The crystal is relaxed with density functional theory in VASP, a plane-wave PAW code, using vdW-DF3-opt2, a nonlocal van der Waals functional, with spin. DFT starts from a learned potential's guess (PET-MAD or PET-OMat) where that lies near the starting structure, and from the starting structure too where the guess goes far. A few collinear magnetic orders are tried wherever a moment survives, and the relaxation keeps the starting symmetry unless such an order lowers it. All this is at 0 K, for perfectly ordered crystals, without zero-point energy, spin–orbit coupling or a Hubbard U. VASP gives the energies, forces and stresses, and our own optimiser moves the atoms and the cell, with the stress corrected for the finite cutoff."}, "structure": {"cell": {"a": 5.852, "c": 3.351}, "sites": [["Ni", "3f", 0.3993, 0, 0], ["Ni", "3g", 0.74, 0, 0.5], ["P", "1a", 0, 0, 0], ["P", "2d", "1/3", "2/3", 0.5]], "relaxed_in": "vdW-DF3-opt2", "starting_structure": "a measured one from the Crystallography Open Database", "before_relaxation": {"space_group": "P-62m", "cell": {"a": 5.859, "c": 3.382}, "sites": [["Ni", "3f", 0.4043, 0, 0], ["Ni", "3g", 0.7425, 0, 0.5], ["P", "1a", 0, 0, 0], ["P", "2d", "1/3", "2/3", 0.5]]}}, "values": {"volume_Å3_per_atom": 11.04, "density_g_per_cm3": 7.44, "formation_energy_eV_per_atom": -0.489, "band_gap_eV": 0.0, "magnetic_order": "none"}, "measured": ["Measured at an unlisted temperature: a = 5.859 Å and c = 3.382 Å (Arkiv foer Kemi 23, 335, 1965; COD 1537576). The relaxed volume is 1.1% smaller. In the measured cell, the relaxed fractional coordinates put every atom within 0.03 Å of its measured place."], "notes_on_the_results": {"notes": ["Relaxed Ni₂P: space group P-62m, 9 atoms in the primitive cell, 11.04 Å³ per atom, 7.44 g/cm³", "Neighbours: Ni1 has 5 P (1 at 2.34 and 4 at 2.45 Å) and 6 Ni (2 at 2.60 and 4 at 2.65 Å). Ni2 has 4 P (2 at 2.20 and 2 at 2.26 Å) and 8 Ni (2 at 2.60, 2 at 2.64 and 4 at 2.65 Å) [NiP₄ tetrahedron, angles 96 to 115°]. P1 has 9 Ni (6 at 2.26 and 3 at 2.34 Å) [PNi₉ tricapped trigonal prism]. P2 has 9 Ni (3 at 2.20 and 6 at 2.45 Å) [PNi₉ tricapped trigonal prism].", "Formation energy: −0.489 eV per atom, from ferromagnetic fcc Ni (space group Fm-3m) and black P (space group Cmce; measured enthalpies usually start from red P or else from white P, which lies higher).", "Magnetism: no moments. No lower state came from starting with parallel or opposed spins.", "Band gap (vdW-DF3-opt2): none, so it is a metal. The density of states at the Fermi level, averaged over about 0.1 eV, is 0.70 per eV per atom."]}, "run_times": {"this_calculation": ["VASP, vdW-DF3-opt2 single point, 9 runs (9 atoms): from 50 s (360 k-points, light settings) to 2.9 min (360 k-points, spin-polarised, light settings) on 16 vCPUs, summing to 14 min.", "VASP, vdW-DF3-opt2 single point, 2 runs (18 atoms, 180 k-points, spin-polarised, light settings): 2.9 to 3.3 min each on 32 vCPUs.", "The learned potential PET-OMat, finite-difference Hessian to precondition DFT's relaxation, 2 runs (9 atoms): 8 to 9 s each on 4 vCPUs (AMD EPYC).", "VASP, vdW-DF3-opt2 relaxation, 2 runs (9 atoms, 4 steps): 3.2 min (225 k-points) and 6.2 min (588 k-points) on 16 vCPUs.", "VASP, vdW-DF3-opt2 single point with band energies (9 atoms, 588 k-points, bands at 120 k-points): 2.5 min on 16 vCPUs (AMD EPYC).", "Together these used 10 vCPU-hours."]}}